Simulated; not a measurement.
{"formula": "Co2MnSn", "space_group": "Fm-3m", "property": "relaxed structure and ground state", "method": {"name": "RPBE", "program": "dft", "in_general": "The crystal is relaxed with density functional theory in a plane-wave PAW code, using RPBE, a GGA functional, with spin. DFT starts from a learned potential's guess (PET-MAD or PET-OMat) where that lies near the starting structure, and from the starting structure too where the guess goes far. A few collinear magnetic orders are tried wherever a moment survives, and the relaxation keeps the starting symmetry unless such an order lowers it. All this is at 0 K, for perfectly ordered crystals, without zero-point energy, spin–orbit coupling, a Hubbard U or long-range dispersion forces."}, "values": {"volume_Å3_per_atom": 13.79, "density_g_per_cm3": 8.78, "formation_energy_eV_per_atom": -0.092, "band_gap_eV": 0.0, "magnetic_order": "ferromagnetic", "net_spin_moment_μB_per_formula_unit": 5.07, "largest_atomic_spin_moment_μB": 3.24}, "structure": {"cell": {"a": 6.042}, "sites": [["Co", "8c", 0.25, 0.25, 0.25], ["Mn", "4a", 0, 0, 0], ["Sn", "4b", 0.5, 0.5, 0.5]], "relaxed_in": "RPBE", "starting_structure": "a measured one from the Crystallography Open Database", "before_relaxation": {"space_group": "Fm-3m", "cell": {"a": 6.01}, "sites": [["Co", "8c", 0.25, 0.25, 0.25], ["Mn", "4a", 0, 0, 0], ["Sn", "4b", 0.5, 0.5, 0.5]]}}, "measured": ["Measured at an unlisted temperature: a = 6.010 Å (Monatshefte für Chemie 107, 977, 1976; COD 1525316). The relaxed volume is 1.6% larger."], "notes_on_the_results": {"notes": ["Relaxed Co₂MnSn: space group Fm-3m, 4 atoms in the primitive cell, 13.79 Å³ per atom, 8.78 g/cm³", "Neighbours: Co has 4 Sn at 2.62 Å, 4 Mn at 2.62 Å and 6 Co at 3.02 Å. Mn has 8 Co at 2.62 Å and 6 Sn at 3.02 Å. Sn has 8 Co at 2.62 Å and 6 Mn at 3.02 Å.", "Formation energy: −0.092 eV per atom, from ferromagnetic hcp Co (space group P6_3/mmc), α-Mn (space group I-43m, taken as ferrimagnetic, unlike the real metal) and grey Sn (space group Fd-3m).", "Magnetism: ferromagnetic, with a net moment of 5.07 μB per formula unit (μ₀M = 1.070 T). The moments within atomic spheres, whose radii are about 0.4 of each atom's shortest bond and so grow with it, are Co 0.99, Mn 3.24, Sn −0.05 μB.", "This is the lowest state found from eight collinear starts. On the structure relaxed from parallel spins, rougher runs with fewer k-points give the states these energies in meV per Co or Mn atom, by the share of Mn–Mn pairs that are opposed: parallel, 0; half at 4.27 Å and 2/3 at 6.04 Å, +95; half at 4.27 Å and all at 6.04 Å, +119; 2/3 at 4.27 Å and none at 6.04 Å, +120. With each relaxed and with the full k-points, the best other state of short period lies 113 meV per Co or Mn atom higher. An order that turns over less often, as with two layers up and two down, or unevenly, as with one spin in four, lies closer to parallel spins, at +95 meV per Co or Mn atom in the rougher runs, but isn't counted as the best other state. The list leaves out further states, from +146 up.", "Band gap (RPBE): none, so it is a metal. The density of states at the Fermi level, averaged over about 0.1 eV, is 0.37 per eV per atom. Its spin polarisation is 67%, in favour of the majority spin. It isn't a half-metal: the minority spin has a gap of 0.44 eV, but the Fermi level lies 0.23 eV below it."]}, "run_times": {"this_calculation": ["RPBE single point, 12 runs (spin-polarised): from 3 s (4 atoms, 6×6×6 k-mesh) to 42 s (16 atoms, 128 k-points, light settings) on 4 vCPUs, summing to 2.9 min.", "RPBE relaxation, 4 runs (spin-polarised): from 17 s (8 atoms, 384 k-points, 4 steps) to 6.2 min (8 atoms, 360 k-points, 8 steps) on 4 vCPUs, summing to 7.6 min.", "RPBE relaxation, 2 runs (8 atoms, spin-polarised): 17 s (392 k-points, 5 steps) and 58 s (360 k-points, 9 steps) on 16 vCPUs.", "RPBE single point with band energies, 2 runs (4 atoms, 16×16×16 k-mesh, spin-polarised): 19 s (bands at 11 k-points) and 24 s (bands at 132 k-points) on 4 vCPUs (Intel Xeon).", "Together these used 65 vCPU-minutes."]}}